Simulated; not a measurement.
{"formula": "MnCoSi", "space_group": "Pnma", "property": "surface energy and work function", "of": {"face": "(1 0 0)", "termination": "Mn, with Co at 0.83 Å beneath it as cut"}, "method": {"name": "r²SCAN on a slab", "program": "dft", "known_error": "In our r²SCAN tests on four faces of Fe and Ni, work functions were 0.25 to 1.0 eV too low, and Fe's mean surface energy matched measurement; other magnets' are untested."}, "notes": ["The slab was started in the crystal's magnetic order, and no other was tried at the face.", "The surface stress is rough: in our test on one face of a metal, it went from 0.8 to 1.9 N/m with the mesh and the thickness.", "The moments are sizes, for each element's outermost atoms, however deep those lie. Each is within a sphere whose radius is about 0.4 of its atom's shortest bond, so a change in that bond at the face changes the value by that alone.", "The cut parts a slightly buckled plane of atoms, and a face that ends in the whole plane can have very different values.", "The slab is bare and stoichiometric. A learned potential (PET-OMat) chose its cut and starting positions, from which r²SCAN relaxed it. A reconstruction may have been missed, and no other thickness was tried.", "The remaining notes are on the crystal's structure and ground state.", "r²SCAN can give a metal moments that are too large, or that the real one lacks, and can choose the wrong order.", "r²SCAN's large moments on Mn made several metals' volumes over 5% too large in our tests."], "structure": {"cell": {"a": 5.766, "b": 3.698, "c": 6.749}, "sites": [["Mn", "4c", 0.017, 0.25, 0.187], ["Co", "4c", 0.1612, 0.25, 0.5583], ["Si", "4c", 0.2755, 0.25, 0.8783]], "relaxed_in": "r²SCAN", "starting_structure": "a measured one from the Crystallography Open Database", "slab": {"atoms": 24, "thickness_A": 11.5, "surface_cell": {"a": 3.7, "b": 6.75, "gamma": 90.0}}}, "values": {"surface_energy_J_per_m2": 2.16, "work_function_eV": 3.87, "tensile_surface_stress_averaged_over_directions_N_per_m": -1.0, "outer_atoms_move_out_from_slab_middle_A": {"Mn": -0.22}, "moment_within_spheres_of_topmost_atoms_μB": {"Mn": 3.74, "Co": 1.22}, "their_moment_within_spheres_in_the_crystal_μB": {"Mn": 3.36, "Co": 0.83}}, "ground_state": {"method": "r²SCAN", "program": "dft", "energy_above_hull_meV_per_atom": 0, "magnetic_order": "ferromagnetic"}, "notes_on_the_results": {"notes": ["The cut breaks 24.0 Mn–Co (2.64 to 2.73 Å), 16.0 Mn–Si (2.54 Å), 8.0 Co–Co (2.74 Å), 8.0 Co–Si (2.26 Å) and 8.0 Mn–Mn (3.01 Å) bonds per nm², for the two new faces together."]}, "run_times": {"this_property": ["The learned potential PET-OMat, first guess at the structure, which DFT may not use (12 atoms): 8 s on 4 vCPUs (AMD EPYC).", "The learned potential PET-OMat, screening and relaxations of candidate slabs, 3 runs (at most 96 atoms): from 40 s (1 face) to 2.7 min (13 faces) on 16 vCPUs, summing to 4.2 min.", "r²SCAN relaxation in a fixed cell, 3 runs (spin-polarised, cell with vacuum): from 2.8 min (24 atoms, 60 k-points, 5 steps) to 11 min (24 atoms, 70 k-points, 4 steps) on 16 vCPUs, summing to 20 min.", "r²SCAN single point, 6 runs (spin-polarised): from 54 s (12 atoms, 1,620 k-points) to 5.5 min (36 atoms, 105 k-points, cell with vacuum) on 16 vCPUs, summing to 14 min.", "Together these used 10 vCPU-hours.", "These runs were for 3 cuts of its faces together."]}}